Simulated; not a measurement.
{"formula": "Na2MgCdCl6", "space_group": "R3", "property": "refractive index and optical absorption", "method": {"name": "r²SCAN by independent particles, moved to HSE06's gap, without excitons, local fields, phonons or spin–orbit coupling", "program": "our DFT code", "known_error": "In our tests on 54 crystals with direct gaps over 1.2 eV, it missed the refractive index measured below the gap by 3% on average, while Abbe numbers were about a quarter too high, and absorption near the edge was often only half the measured."}, "notes": ["The onsets rest on HSE06's gap, which is too narrow in such halides, and leave out excitons, which lower a real edge and so take back part of that error. In our tests on five, that gap lay from 1.5 eV under the measured edge of absorption to 0.3 above it.", "The remaining notes are on the crystal's structure and ground state.", "The gap of a halide in r²SCAN is typically 25 to 35% too narrow, by our tests."], "structure": {"cell": {"a": 6.752, "c": 17.767}, "sites": [["Na", "3a", 0, 0, 0], ["Na", "3a", 0, 0, 0.497], ["Mg", "3a", 0, 0, 0.7009], ["Cd", "3a", 0, 0, 0.2028], ["Cl", "9b", 0.0461, 0.7115, 0.7748], ["Cl", "9b", 0.0534, 0.3538, 0.2782]], "relaxed_in": "r²SCAN", "starting_structure": "a calculated one from the Alexandria database"}, "values": {"refractive_index_at_long_wavelengths": 1.7, "electronic_permittivity": 2.9, "refractive_index_at_589_nm": 1.73, "birefringence_at_long_wavelengths": 0.003, "birefringence_at_589_nm": 0.003, "abbe_number": 40, "onset_of_direct_absorption_at_1_per_μm_eV": 5.27, "onset_above_band_gap_eV": 0.1, "onset_of_direct_absorption_at_10_per_μm_eV": 5.81, "direct_absorption_at_589_nm_per_μm": 0, "efficiency_of_an_ideal_solar_cell_0.5_μm_thick_by_direct_absorption_percent": 0.0}, "ground_state": {"method": "r²SCAN", "program": "our DFT code", "energy_above_hull_meV_per_atom": 25, "magnetic_order": "none"}, "repeats": [{"of": "an absorption spectrum", "report": ["Optical spectrum by independent particles, in VASP with r²SCAN, on the structure that r²SCAN relaxed in our DFT code, without excitons, local fields, phonons or spin–orbit coupling. It takes from our DFT code what the highest bands add to ε₁. VASP's own direct gap at our DFT code's k-point is 4.53 eV, against 4.55 in our DFT code. VASP's spectrum is moved to the first run's gaps in HSE06, which weren't repeated here.", "It gives: Kane energy of the transition across the least direct gap, 2.51 eV; photon energy at which absorption reaches 1 per μm, 5.33 eV; height of the onset of absorption above the band gap, 0.15 eV; absorption coefficient at 589 nm, 0.00 per μm; spread of the onset of absorption between polarisations, 0.09 eV; refractive index at 589 nm, 1.73; birefringence at 589 nm, 0.003; electronic permittivity by independent particles, 2.91; Abbe number, 40.7; long-wave birefringence by independent particles, 0.003; limiting solar efficiency of a film 500 nm thick, 0.0%."]}], "notes_on_the_results": {"notes": ["Every transition is moved up by 0.71 eV, which makes the least direct gap 5.25 eV, as in HSE06. The band gap in HSE06 is 5.18 eV, and without phonons nothing is absorbed between the two.", "The transition across r²SCAN's least direct gap, at Γ, is allowed: its Kane energy 2|p|²/m is 2.50 eV, as a mean over polarisations (0.52 across c and 6.5 along c). That is summed over the 3 transitions within about 0.03 eV of the lowest. Another strong transition lies only 0.12 eV higher, and isn't counted.", "Some polarisation reaches 1 per μm at 5.25 eV, and at 5.34 eV all of them do, a spread of 0.08 eV. By axis, it is first reached at 5.34 eV across c and 5.25 eV along c.", "Up to 12 eV, the mean ε₂, smoothed by 0.1 eV, has peaks of 1.7 at 6.4 eV, 3.4 at 8.3 eV and 4.1 at 9.6 eV."]}, "run_times": {"this_property": ["Our DFT code, HSE06 single point with band energies (10 atoms, 3×3×3 k-mesh, bands at 4 k-points): 9 s on 16 vCPUs (AMD EPYC).", "Our DFT code, r²SCAN single point with independent-particle optics (10 atoms, 4×4×4 k-mesh, 89 bands, k·p interpolation between the k-points): 44 s on 4 vCPUs (Intel Xeon).", "Our DFT code, r²SCAN single point with independent-particle optics (10 atoms, 4×4×4 k-mesh, 1 k-point for the optics, 26 empty bands): 18 s on 4 vCPUs (Intel Xeon).", "Together these used 6.5 vCPU-minutes."]}}